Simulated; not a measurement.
{"formula": "Zr3FeRh2", "space_group": "P4/mmm", "property": "plasma frequency and Fermi velocity", "method": {"name": "r²SCAN", "program": "The DFT code and BoltzTraP2 26.3.1", "known_error": "In our tests on 28 metals, its plasma frequencies missed the measured ones by 13% in the median and were mostly too high, most of all in the magnets Fe and FeSn, at 1.7 and 2.6 times the measured."}, "notes": ["BoltzTraP2 interpolated the bands from 1200 irreducible k-points. The sums over the Fermi surface are at 300 K, without spin–orbit coupling. The plasma frequency is Drude's, unscreened. All electrons are taken to have one mean free path λ, which isn't calculated. Correlations that make electrons heavier are left out.", "These are the figures of the magnetic order that is given, and can change much with that order.", "The remaining notes are on the crystal's structure and ground state.", "r²SCAN puts the magnetic metals Cr, Fe and Co too low in energy beside many of their compounds, so one that has been made can seem unstable, most of all where that element is among its competing phases.", "r²SCAN can give a metal moments that are too large, or that the real one lacks, and can choose the wrong order."], "values": {"plasma_frequency_eV": 4.97, "rms_fermi_velocity_1e5_m_per_s": 4.8, "resistivity_times_mean_free_path_1e-16_ohm_m2": 9.99, "lowest_plasma_frequency_eV": 4.06, "highest_plasma_frequency_eV": 5.37, "resistivity_times_mean_free_path_along_best_axis_1e-16_ohm_m2": 8.53, "resistivity_times_mean_free_path_along_worst_axis_1e-16_ohm_m2": 15.2, "spin_polarisation_of_current_percent": 32}, "structure": {"cell": {"a": 3.264, "c": 9.737}, "sites": [["Zr", "1a", 0, 0, 0], ["Zr", "2g", 0, 0, 0.3404], ["Fe", "1d", 0.5, 0.5, 0.5], ["Rh", "2h", 0.5, 0.5, 0.1632]], "relaxed_in": "r²SCAN", "starting_structure": "a calculated one from the Alexandria database"}, "ground_state": {"method": "r²SCAN", "program": "dft", "energy_above_hull_meV_per_atom": 54, "magnetic_order": "ferromagnetic"}, "notes_on_the_results": {"notes": ["The plasma frequency is 5.37 eV in the ab plane and 4.06 along c, with a root mean square of 4.97.", "The resistivity times λ is 8.53 × 10⁻¹⁶ Ω m² in the ab plane and 15.2 along c, with a harmonic mean of 9.99.", "The mean plasma frequency is 4.04 eV for the majority spin and 2.90 eV for the minority spin, which add in squares. In these sums the two spins have 0.42 and 0.29 states per eV and atom, with root-mean-square velocities of 5.07 and 4.37 × 10⁵ m/s. With one relaxation time, the current's spin polarisation is 32%, in favour of the majority spin."]}, "run_times": {"this_property": ["r²SCAN single point with band energies, 8 runs (6 atoms, 968 k-points, spin-polarised): from 7 s (bands at 84 k-points) to 20 s (bands at 320 k-points) on 16 vCPUs (AMD EPYC), summing to 2.0 min.", "BoltzTraP2, band interpolation and Boltzmann transport, 4 runs (6 atoms, 13 bands): from 12 s (84 irreducible k-points) to 20 s (1,200 irreducible k-points) on 4 vCPUs (AMD EPYC), summing to 61 s.", "Together these used 36 vCPU-minutes."]}}